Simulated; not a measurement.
{"formula": "La3CuAg3", "space_group": "Imm2", "property": "plasma frequency and Fermi velocity", "method": {"name": "r²SCAN", "program": "The DFT code and BoltzTraP2 26.3.1", "known_error": "In our tests on 28 metals, its plasma frequencies missed the measured ones by 13% in the median and were mostly too high, most of all in the magnets Fe and FeSn, at 1.7 and 2.6 times the measured."}, "notes": ["BoltzTraP2 interpolated the bands from 1449 irreducible k-points. The sums over the Fermi surface are at 300 K, without spin–orbit coupling. The plasma frequency is Drude's, unscreened. All electrons are taken to have one mean free path λ, which isn't calculated. Correlations that make electrons heavier are left out.", "These are the figures of the magnetic order that is given, and can change much with that order."], "caution": "The crystal's structure or ground state is in some doubt; see the notes after the results.", "structure": {"cell": {"a": 3.923, "b": 4.662, "c": 20.085}, "sites": [["La", "2a", 0, 0, 0], ["La", "2a", 0, 0, 0.3722], ["La", "2b", 0, 0.5, 0.1788], ["Cu", "2b", 0, 0.5, 0.6159], ["Ag", "2a", 0, 0, 0.5486], ["Ag", "2a", 0, 0, 0.8228], ["Ag", "2b", 0, 0.5, 0.744]], "relaxed_in": "r²SCAN", "starting_structure": "a calculated one from the Alexandria database"}, "values": {"plasma_frequency_eV": 2.93, "rms_fermi_velocity_1e5_m_per_s": 3.34, "resistivity_times_mean_free_path_1e-16_ohm_m2": 20.5, "lowest_plasma_frequency_eV": 2.57, "highest_plasma_frequency_eV": 3.32, "resistivity_times_mean_free_path_along_best_axis_1e-16_ohm_m2": 16.7, "resistivity_times_mean_free_path_along_worst_axis_1e-16_ohm_m2": 24.5, "spin_polarisation_of_current_percent": -20}, "ground_state": {"method": "r²SCAN", "program": "dft", "energy_above_hull_meV_per_atom": 24, "magnetic_order": "ferromagnetic", "kind_of_order_is_decided_in_this_method": false}, "notes_on_the_results": {"notes": ["The plasma frequency is 3.32 eV along b, 2.86 along a and 2.57 along c, with a root mean square of 2.93.", "The resistivity times λ is 16.7 × 10⁻¹⁶ Ω m² along b, 22.0 along a and 24.5 along c, with a harmonic mean of 20.5.", "The mean plasma frequency is 1.86 eV for the majority spin and 2.27 eV for the minority spin, which add in squares. In these sums the two spins have 0.34 and 0.43 states per eV and atom, with root-mean-square velocities of 3.18 and 3.47 × 10⁵ m/s. With one relaxation time, the current's spin polarisation is 20%, in favour of the minority spin.", "The remaining notes are on the crystal's structure and ground state.", "The magnetic order is undecided, since a rougher run with opposed spins, which are slight within the atomic spheres, ended near or below parallel spins and wasn't followed up. DFT often gives a metal weak moments that the real one lacks, so this one's may not be real."]}, "run_times": {"this_property": ["r²SCAN single point with band energies, 9 runs (7 atoms, 480 k-points, spin-polarised): from 35 s (bands at 76 k-points) to 72 s (bands at 507 k-points) on 16 vCPUs (AMD EPYC), summing to 8.4 min.", "BoltzTraP2, band interpolation and Boltzmann transport, 4 runs (7 atoms, 13 bands): from 4 s (76 irreducible k-points) to 13 s (1,449 irreducible k-points) on 4 vCPUs (Intel Xeon), summing to 27 s.", "Together these used 2.3 vCPU-hours."]}}